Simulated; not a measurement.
{"formula": "V5Se4S4", "space_group": "C2/m", "property": "Bader charges", "method": {"name": "r²SCAN, with Bader's analysis of the density", "program": "our DFT code", "known_error": "In our tests on over 100 crystals, our DFT code's and VASP's mean charges of an element differed by 0.01 e in the median, and by about 0.3 e at most, in perchlorates, where our DFT code's match a calculation with all the electrons."}, "notes": ["Sites are numbered by element in the order of the structure's list, and are given only where an element's atoms differ by 0.05 e or more.", "A Bader charge is not an oxidation state: in a salt it's usually smaller, and in an alloy it also counts how the atoms share the space.", "Our own script averages the atoms' charges, and gives any maximum of the density on a bond between two like atoms of a non-metal or metalloid to those atoms.", "The remaining notes are on the crystal's structure and ground state.", "r²SCAN can choose the wrong magnetic order, or give one to a crystal that really has none."], "caution": "The crystal's structure or ground state is in some doubt; see the notes after the results.", "values": {"mean_charges_e": {"V": 1.45, "Se": -0.8, "S": -1.02}, "charges_of_unlike_sites_e": {"Se1": -0.75, "Se2": -0.84}, "mean_basin_volumes_Å3": {"V": 9.9, "Se": 25.8, "S": 22.7}}, "structure": {"cell": {"a": 11.494, "b": 7.071, "c": 8.253, "beta": 133.52}, "sites": [["V", "2a", 0, 0, 0], ["V", "4h", 0, 0.2145, 0.5], ["V", "4i", 0.2441, 0, 0.9592], ["Se", "4i", 0.2235, 0, 0.6484], ["Se", "4i", 0.3058, 0, 0.3269], ["S", "8j", 0.0528, 0.2401, 0.8405]], "relaxed_in": "r²SCAN", "starting_structure": "a calculated one, made by putting other elements into a structure from the Materials Project or the Crystallography Open Database and relaxing it with the learned potential PET-OMat"}, "ground_state": {"method": "r²SCAN", "program": "our DFT code", "energy_above_hull_meV_per_atom": 8, "magnetic_order": "ferromagnetic"}, "notes_on_the_results": {"notes": ["The remaining notes are on the crystal's structure and ground state.", "Calculated moments can open a gap as narrow as this crystal's in one that is really a metal, as r²SCAN's do in TaSe₂, though a real gap may also be wider."]}, "run_times": {"this_property": ["Our DFT code, r²SCAN single point with Bader charges (13 atoms, 180 k-points, spin-polarised): 42 s on 16 vCPUs (AMD EPYC)."]}}